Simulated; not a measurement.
{"formula": "MgCuGa5", "space_group": "P4/mmm", "property": "optical response and colour of a metal", "method": {"name": "r²SCAN", "program": "dft", "known_error": "In our tests on 21 metals, its reflectance near 633 nm missed the measured one by 4 percentage points in the median, but by 19 to 28 in copper, TiN and AuAl₂, and in an earlier test by 38 in VN."}, "notes": ["The spectrum is that of independent particles, without local fields or spin–orbit coupling. The free electrons' damping isn't calculated, but taken as 0.1 eV. The transitions between bands are smeared by 0.1 eV, and their lifetimes, which would smooth peaks and dips, are left out.", "A reflectance is a flat surface's at normal incidence, and the colour is that of its mirror reflection in daylight. They and ε are means over polarisations. The film is free-standing and has that mean ε, and the sunlight is AM1.5G. The sphere is far smaller than the wavelength, and a value for a range is a mean over photon energy. The dip is the lowest clear local minimum from 390 to 750 nm, and its place is only rough.", "The lowest plasmon is taken as the first energy at which ε₁ rises through zero with an ε₂ under 2, or under 5 if that zero is sharp. The strongest peak of energy loss can lie far higher. Over 8 eV ε₁ often grazes zero, so the plasmon can be many eV wide, and another zero could have counted. Its energy hasn't been tested against measurement."], "structure": {"cell": {"a": 4.233, "c": 6.662}, "sites": [["Mg", "1a", 0, 0, 0], ["Cu", "1b", 0, 0, 0.5], ["Ga", "1c", 0.5, 0.5, 0], ["Ga", "4i", 0, 0.5, 0.2921]], "relaxed_in": "r²SCAN", "starting_structure": "a calculated one from the Alexandria database"}, "values": {"unscreened_plasma_energy_of_free_electrons_eV": 8.51, "polarisation_of_plasmon_and_onset": "none, as they are those of the mean ε", "lowest_plasmon_eV": 13.94, "interband_onset_eV": null, "reflectance_percent": {"450 nm": 84, "550 nm": 78, "633 nm": 79, "650 nm": 80}, "permittivity_at_633_nm": {"ε1": -28, "ε2": 27}, "dip_in_reflectance": {"wavelength_nm": 570, "reflectance_percent": 77}, "interband_ε2": {"0.5 eV": 133, "0.75 eV": 84, "1 eV": 51, "1.25 eV": 39, "1.5 eV": 33, "2 eV": 26, "3 eV": 9.9, "5 eV": 3.2}, "plasmonic_quality_−ε1/ε2_at_633_nm": 1.0, "colour_CIELAB": {"L*": 91, "a*": 1, "b*": -4, "C*": 4}, "sunlight_absorbed_by_an_opaque_piece_percent": 17, "daylight_through_a_10_nm_film_percent": 11, "width_of_hyperbolic_range_eV": 0.0, "absorption_of_a_small_sphere_in_water_um2_per_um3": {"400 to 700 nm": 5.9, "700 to 1350 nm": 1.7}, "mean_interband_ε2_from_800_to_2500_nm": 62}, "ground_state": {"method": "r²SCAN", "program": "dft", "energy_above_hull_meV_per_atom": 86, "magnetic_order": "none"}, "notes_on_the_results": {"notes": ["With the transitions between bands, the lowest plasmon lies at 13.94 eV, where the mean ε₁ rises through zero and ε₂, with the free electrons' part, is 0.20.", "The mean ε₂ of the transitions between bands is already over 1 at 0.3 eV, the lowest energy that is looked at, so no onset is given. A clear window, in which it stays under 1 just above the plasmon, is looked for only where the plasmon lies under 5 eV.", "The absorption of a small sphere of it in water has no strong, clear peak between 0.5 and 5 eV, but rises to 69 μm² per μm³ by 5 eV. The sphere's plasmon needs ε₁ near −3.5 and a small ε₂."]}, "run_times": {"this_property": ["r²SCAN single point with independent-particle optics (7 atoms, 500 k-points, 86 bands, k·p interpolation between the k-points): 71 s on 4 vCPUs (Intel Xeon)."]}}